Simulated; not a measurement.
{"formula": "Ca3Cu2Sn2P4", "space_group": "P-3m1", "property": "optical response and colour of a metal", "method": {"name": "r²SCAN+rVV10", "program": "dft", "known_error": "In our tests on 21 metals, its reflectance near 633 nm missed the measured one by 4 percentage points in the median, but by 19 to 28 in copper, TiN and AuAl₂, and in an earlier test by 38 in VN."}, "notes": ["The spectrum is that of independent particles, without local fields or spin–orbit coupling. The free electrons' damping isn't calculated, but taken as 0.1 eV. The transitions between bands are smeared by 0.1 eV, and their lifetimes, which would smooth peaks and dips, are left out.", "A reflectance is a flat surface's at normal incidence, and the colour is that of its mirror reflection in daylight. They and ε are means over polarisations. The film is free-standing and has that mean ε, and the sunlight is AM1.5G. The sphere is far smaller than the wavelength, and a value for a range is a mean over photon energy. The dip is the lowest clear local minimum from 390 to 750 nm, and its place is only rough.", "Local fields would change ε most for light polarised perpendicular to its layers."], "caution": "Some of these results are doubtful; see the notes after them.", "structure": {"cell": {"a": 3.982, "c": 17.304}, "sites": [["Ca", "1a", 0, 0, 0], ["Ca", "2c", 0, 0, 0.227], ["Cu", "2d", "1/3", "2/3", 0.1144], ["Sn", "2d", "1/3", "2/3", 0.5882], ["P", "2d", "1/3", "2/3", 0.3312], ["P", "2d", "1/3", "2/3", 0.8865]], "relaxed_in": "r²SCAN+rVV10", "starting_structure": "a calculated one, made by putting other elements into a structure from the Materials Project or the Crystallography Open Database and relaxing it with the learned potential PET-OMat"}, "values": {"unscreened_plasma_energy_of_free_electrons_eV": null, "polarisation_of_plasmon_and_onset": "none, as they are those of the mean ε", "lowest_plasmon_eV": null, "interband_onset_eV": 1.46, "reflectance_percent": {"450 nm": 48, "550 nm": 44, "633 nm": 41, "650 nm": 40}, "permittivity_at_633_nm": {"ε1": 20, "ε2": 4.5}, "dip_in_reflectance": {"wavelength_nm": 400, "reflectance_percent": 44}, "interband_ε2": {"0.5 eV": 0.45, "0.75 eV": 0.11, "1 eV": 0.08, "1.25 eV": 0.39, "1.5 eV": 1.3, "2 eV": 5.1, "3 eV": 16, "5 eV": 8.8}, "colour_CIELAB": {"L*": 72, "a*": -2, "b*": -4, "C*": 4}, "sunlight_absorbed_by_an_opaque_piece_percent": 61, "daylight_through_a_10_nm_film_percent": 30, "width_of_hyperbolic_range_eV": 0.0, "absorption_of_a_small_sphere_in_water_um2_per_um3": {"400 to 700 nm": 6.0, "700 to 1350 nm": 0.45}, "mean_interband_ε2_from_800_to_2500_nm": 0.39}, "ground_state": {"method": "r²SCAN+rVV10", "program": "dft", "energy_above_hull_meV_per_atom": 10, "magnetic_order": "none"}, "notes_on_the_results": {"notes": ["In this method it is a semimetal, whose few free carriers depend on how the Fermi level is smeared. Their plasma energy comes out about 0.6 eV (0.7 across c and 0.4 along c), which is too rough to count as a value, and the plasmon gets none either.", "Up to 8 eV, the mean ε₂ of the transitions between bands has local peaks of 20 at 2.7 eV, 21 at 3.3 eV and 19 at 4.0 eV. It first reaches 1 at 1.46 eV.", "At 633 nm, depending on the polarisation, it reflects 42% across c and 39% along c, a contrast of 3 points.", "Between 0.5 and 5 eV, a small sphere of it in water absorbs with its most prominent peak at 3.56 eV, where its cross-section for each volume is 23 μm² per μm³ and ε is 2.4 + 10i for the polarisation that absorbs most. By 5 eV that cross-section has risen further, to 59. The sphere's plasmon needs ε₁ near −3.5 and a small ε₂.", "From 3.99 eV to 4.06 eV, ε₁ is negative for one polarisation and positive for another, and that is the widest of several such stretches. But to count as hyperbolic it has to be larger in size than ε₂ in both, and no such range is 0.05 eV wide. Within that stretch it comes nearest at 4.04 eV, where ε is −1.2 + 19i across c and 0.90 + 17i along c.", "The remaining notes are on the crystal's structure and ground state.", "The ground state's bands, in r²SCAN+rVV10, touch or overlap only slightly, and that functional can close a real gap."]}, "run_times": {"this_property": ["r²SCAN+rVV10 single point with independent-particle optics (11 atoms, 288 k-points, 142 bands, k·p interpolation between the k-points): 93 s on 4 vCPUs (AMD EPYC)."]}}